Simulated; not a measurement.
{"formula": "HfCu", "space_group": "P4mm", "property": "relaxed structure and formation energy", "method": {"name": "r²SCAN", "program": "dft", "known_error": "On alloys and other crystals with few anions or none in our tests, it missed measured formation enthalpies by 0.05 eV per atom and volumes by 1.5% on average. Its competing phases and elements may have used any of our builds. Put on one zero, their energies agreed within 0.13 meV per atom in nine of ten, but about one magnetic run in fifty ended in another state."}, "notes": ["A learned potential took the relaxation's first steps, and DFT finished it. No distortion of lower symmetry was looked for, except any that an order of spins or orbitals brings, so the crystal may be unstable against one.", "The values with spin–orbit coupling rest on a further run, with no atom moved and the spins started along c. All the others leave it out.", "The hull is built from a list of measured and predicted phases of these elements, in the same method. Most of those were relaxed by a learned potential and then loosely by DFT, which in a few left the potential's cell as it was.", "In our tests the cohesive energies of 22 transition metals missed by 0.4 eV per atom on average, and a compound carries its elements' errors in proportion.", "The states at the Fermi level are averaged over about 0.1 eV.", "A label such as Hf1 counts that element's sites, in the structure's order.", "The formation energy is relative to hcp Hf and fcc Cu."], "caution": "Some of these results are doubtful; see the notes after them.", "structure": {"cell": {"a": 3.224, "c": 9.661}, "sites": [["Hf", "1a", 0, 0, 0], ["Hf", "1a", 0, 0, 0.3422], ["Hf", "1b", 0.5, 0.5, 0.5536], ["Cu", "1a", 0, 0, 0.7169], ["Cu", "1b", 0.5, 0.5, 0.1623], ["Cu", "1b", 0.5, 0.5, 0.8423]], "relaxed_in": "r²SCAN", "before_relaxation": {"source": "a calculated one from the Alexandria database", "space_group": "P4mm", "cell": {"a": 3.24, "c": 9.75}, "sites": [["Hf", "1a", 0, 0, 0], ["Hf", "1a", 0, 0, 0.3423], ["Hf", "1b", 0.5, 0.5, 0.5515], ["Cu", "1a", 0, 0, 0.715], ["Cu", "1b", 0.5, 0.5, 0.1648], ["Cu", "1b", 0.5, 0.5, 0.8423]]}}, "values": {"formation_energy_eV_per_atom": -0.133, "energy_above_hull_meV_per_atom": 44, "cohesive_energy_eV_per_atom": 5.26, "band_gap_eV": 0.0, "states_at_fermi_level_per_eV_per_atom": 0.58, "unenhanced_sommerfeld_coefficient_mJ_per_K2_per_mol_of_atoms": 1.37, "density_g_per_cm3": 12.01, "volume_Å3_per_atom": 16.74, "magnetic_order": "antiferromagnetic", "kind_of_order_is_decided_in_this_method": false, "net_moment_μB_per_formula_unit": 0.0, "formation_energy_with_spin_orbit_eV_per_atom": -0.136, "band_gap_with_spin_orbit_eV": 0.0, "states_at_fermi_level_with_spin_orbit_per_eV_per_atom": 0.56, "dimensions_of_bonding": 3, "is_polar": true, "nearest_neighbours_Å": {"Cu–Cu": 2.58, "Hf–Cu": 2.74}, "neighbours": {"Hf1": "9 Cu (5 at 2.74 and 4 at 2.77 Å) and 5 Hf (4 at 3.22 and 1 at 3.31 Å)", "Hf2": "4 Cu at 2.87 Å and 9 Hf (4 at 3.06, 4 at 3.22 and 1 at 3.31 Å)", "Hf3": "5 Cu (4 at 2.77 and 1 at 2.79 Å) and 8 Hf (4 at 3.06 and 4 at 3.22 Å)", "Cu1": "4 Cu at 2.58 Å and 5 Hf (1 at 2.74 and 4 at 2.77 Å)", "Cu2": "8 Hf (4 at 2.77 and 4 at 2.87 Å) and 5 Cu (1 at 3.09 and 4 at 3.22 Å)", "Cu3": "5 Cu (4 at 2.58 and 1 at 3.09 Å) and 5 Hf (4 at 2.74 and 1 at 2.79 Å)"}, "lowest_mixture_of_other_formulas": [{"formula": "Hf7Cu10", "space_group": "Cmce", "share_of_atoms": 0.654, "formation_energy_eV_per_atom": -0.19, "structure_is_from": "the Materials Project"}, {"formula": "Hf2Cu", "space_group": "I4/mmm", "share_of_atoms": 0.346, "formation_energy_eV_per_atom": -0.153, "structure_is_from": "the Materials Project"}], "energy_above_that_mixture_meV_per_atom": 44}, "notes_on_the_results": {"notes": ["Another structure of this formula, one built by analogy with a form of HfAu, in space group P4/nmm, lies 20 meV per atom below the crystal. That structure has a formation energy of −0.153 eV per atom and 16.7 Å³ per atom, and is listed with 4 atoms in its primitive cell. On its own mesh of k-points, that structure's gap is zero in r²SCAN.", "The magnetic order is undecided, since the lowest states are too close to rank with confidence. DFT often gives a metal weak moments that the real one lacks, so this one's may not be real."]}, "run_times": {"relaxation_and_ground_state": ["The learned potential PET-MAD, first guess at the structure, which DFT may not use (6 atoms): 15 s on 4 vCPUs (Intel Xeon).", "r²SCAN single point, 11 runs: from 8 s (6 atoms, 432 k-points, light settings) to 91 s (12 atoms, 242 k-points, spin-polarised, light settings) on 4 vCPUs (Intel Xeon), summing to 8.4 min.", "r²SCAN single point, 3 runs (12 atoms, spin-polarised): from 20 s (256 k-points, light settings) to 59 s (484 k-points) on 16 vCPUs, summing to 1.8 min.", "r²SCAN relaxation (6 atoms, 384 k-points, spin-polarised, 5 steps): 16 s on 16 vCPUs (Intel Xeon).", "r²SCAN single point with band energies (12 atoms, 484 k-points, bands at 126 k-points, spin-polarised): 1.8 min on 16 vCPUs (Intel Xeon).", "r²SCAN single point with density of states (12 atoms, 98 k-points, 784-point k-mesh for the density of states, spin-polarised): 27 s on 16 vCPUs (Intel Xeon).", "r²SCAN+SOC single point with density of states (12 atoms, 98 k-points, 784-point k-mesh for the density of states): 41 s on 16 vCPUs (AMD EPYC).", "Together these used 1.9 vCPU-hours."]}}